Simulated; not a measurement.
{"formula": "FrEuO2", "space_group": "P6_3/mmc", "property": "relaxed structure and formation energy", "method": {"name": "r²SCAN", "program": "our DFT code", "known_error": "On oxides and halides in our tests, it missed measured formation enthalpies by 0.07 eV per atom and volumes by 1% on average."}, "notes": ["DFT took every step of the relaxation. No distortion of lower symmetry was looked for, except any that an order of spins or orbitals brings, so the crystal may be unstable against one.", "The values with spin–orbit coupling rest on a further run, with no atom moved and the spins started along c. All the others leave it out. In our tests on six compounds, our DFT code and VASP differed by 0.01 eV per atom on average in the coupling's effect on the formation energy.", "The hull is built from a list of measured and predicted phases of these elements, in the same method. Most of those were relaxed by a learned potential and then loosely by DFT, which in a few left the potential's cell as it was.", "Nearly all the compounds of Fr from which the hull is built are copies of like elements' compounds, so a missing competing phase is likelier than usual.", "r²SCAN puts Eu's filled 4f levels too high, which narrows the gap of a compound of divalent Eu or closes it, and its volume can be 5% too small. It also binds trivalent Eu too weakly, by about 0.6 eV for each Eu atom beyond its usual error, in our test against measurement.", "Francium has no stable isotope, so this crystal is radioactive.", "Beside the open 4f shell of trivalent Ce, Eu or Yb, the gap in r²SCAN usually opens at the 4f levels, and was 4 to 8 times too narrow in our tests on five oxides.", "r²SCAN can choose the wrong magnetic order, or give one to a crystal that really has none."], "caution": "Some of these results are doubtful; see the notes after them.", "values": {"formation_energy_eV_per_atom": -2.377, "energy_above_hull_meV_per_atom": 0, "band_gap_eV": 0.24, "gap_is_direct": false, "least_direct_gap_eV": 0.51, "density_g_per_cm3": 8.4, "volume_Å3_per_atom": 20.11, "magnetic_order": "ferromagnetic", "kind_of_order_is_decided_in_this_method": false, "net_moment_μB_per_formula_unit": 6.0, "formation_energy_with_spin_orbit_eV_per_atom": -2.4, "band_gap_with_spin_orbit_eV": 0.16, "dimensions_of_bonding": 3, "is_polar": false, "nearest_neighbours_Å": {"Eu–O": 2.39, "Fr–O": 3.16}, "neighbours": {"Fr": "6 O at 3.16 Å [distorted FrO₆ trigonal prism]", "Eu": "6 O at 2.39 Å [EuO₆ octahedron, angles 80 to 100°]", "O": "3 Eu at 2.39 Å and 3 Fr at 3.16 Å"}, "shortest_distances_of_other_pairs_Å": {"Fr–Fr": 3.67, "Eu–Eu": 3.67}, "lowest_mixture_of_other_formulas": [{"formula": "Eu2O3", "space_group": "Ia-3", "share_of_atoms": 0.625, "formation_energy_eV_per_atom": -3.137}, {"formula": "Fr2O", "space_group": "R-3m", "share_of_atoms": 0.375, "formation_energy_eV_per_atom": -1.058, "structure_is_by_analogy": true}], "energy_above_that_mixture_meV_per_atom": -19}, "structure": {"cell": {"a": 3.665, "c": 13.828}, "sites": [["Fr", "2c", "1/3", "2/3", 0.25], ["Eu", "2a", 0, 0, 0], ["O", "4f", "1/3", "2/3", 0.5806]], "relaxed_in": "r²SCAN", "before_relaxation": {"source": "a guess, made by putting other elements into another crystal's structure, with its cell estimated from like compounds, by learned potentials and a fit to DFT's volumes", "space_group": "P6_3/mmc", "cell": {"a": 3.685, "c": 13.835}, "sites": [["Fr", "2c", "1/3", "2/3", 0.25], ["Eu", "2a", 0, 0, 0], ["O", "4f", "1/3", "2/3", 0.5833]]}}, "notes_on_the_results": {"notes": ["Through its 6 O, Eu shares edges with 6 Eu. That count leaves out Fr.", "The formation energy is relative to bcc Fr (a calculated form, as the solid has never been made), distorted bcc Eu (antiferromagnetic in r²SCAN) and O₂ molecules.", "Another structure of this formula, one built by analogy in space group R-3m, lies 3 meV per atom above the crystal, which counts as a tie, and has nearly the same volume.", "The relaxed crystal is itself among the listed phases, one built by analogy with a form of CsSmO₂.", "Its Eu has a moment of about 6 μB, which marks it as trivalent, or nearly so. The real trivalent ion has no moment in its ground state, since its orbital moment, which is left out here, cancels its spin. r²SCAN also puts its one empty majority-spin 4f level at or just above the Fermi level, which closes any real gap or makes it far too narrow.", "The magnetic order is undecided, since the lowest states are too close to rank with confidence.", "The band gap is indirect, from Γ to K. Both edges of the gap belong to the majority spin. The least direct gap within one spin lies at Γ."]}, "run_times": {"relaxation_and_ground_state": ["Our DFT code, r²SCAN single point, 8 runs (spin-polarised): from 39 s (8 atoms, 192 k-points, light settings) to 2.4 min (8 atoms, 400 k-points) on 4 vCPUs (Intel Xeon), summing to 11 min.", "Our DFT code, r²SCAN single point, 7 runs (spin-polarised): from 32 s (16 atoms, 96 k-points, light settings) to 83 s (32 atoms, 48 k-points, light settings) on 16 vCPUs (Intel Xeon), summing to 6.2 min.", "Our DFT code, r²SCAN relaxation (8 atoms, 192 k-points, spin-polarised, 5 steps): 33 s on 16 vCPUs (Intel Xeon).", "Our DFT code, r²SCAN single point with band energies (8 atoms, 400 k-points, bands at 91 k-points, spin-polarised): 18 s on 16 vCPUs (Intel Xeon).", "Our DFT code, r²SCAN single point with band energies, 2 runs (8 atoms, spin-polarised): 44 s (98 k-points, bands at 11 k-points) and 2.6 min (400 k-points, bands at 6 k-points) on 4 vCPUs (Intel Xeon).", "Our DFT code, r²SCAN+SOC single point with band energies (8 atoms, 98 k-points, bands at 11 k-points): 14 min on 4 vCPUs (Intel Xeon).", "Together these used 3.7 vCPU-hours."]}}